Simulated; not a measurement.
{"formula": "Rb6Au2OCl2", "space_group": "C2/m", "property": "orbital make-up of the electronic states", "method": {"name": "r²SCAN+rVV10, with Löwdin's projections of the states", "program": "our DFT code", "known_error": "In our tests on 61 crystals, our DFT code and VASP agreed within 0.05 eV on a centre and 1 point on a share nine times in ten, but another choice of orbitals often changes a share by 10 to 60% of itself, and typically moves a centre by 0.1 eV, or by 0.3 for an early metal's d and 0.7 for a metal's p."}, "notes": ["Our DFT code projects the states on free atoms' orbitals, made orthogonal by Löwdin's method, and our own script averages over energy, so counts and shares are approximate.", "A shell's centre is the mean energy of the middle 80% of its filled states, over all its element's atoms, and its marks are the means around their 10% and 90% points. Its count includes its share of the bonds, so a formally empty shell has one too.", "What a shell has below the lowest energy that is counted, as in the 2s bands of N, O and F, is left out, so its count can be short.", "Energies are from the valence-band top, and states are counted down to −12 eV, or −17 for Rb 4p. A shell may have gaps between its marks, so its centre is a mean and needn't be a level. Weight in a distant band can pull a mark far out, and the centre too.", "The shares of the highest filled and the lowest empty state are means over any states that are degenerate with them. Those within 0.3 eV can differ, since a flatter band nearby can outweigh that state.", "These states are calculated without spin–orbit coupling, which would split Au 5d and Rb 4p.", "The remaining notes are on the crystal's structure and ground state.", "In our tests on compounds of Rh, Ir, Pd, Pt or Au with oxygen or a halogen, the gap in r²SCAN+rVV10 was typically 30 to 50% narrower than HSE06's, which may itself be too wide."], "caution": "Some of these results are doubtful; see the notes after them.", "values": {"filled_shells": {"Rb 4p": {"electrons_per_atom": 6.0, "centre_eV": -11.06, "lower_mark_eV": -11.3, "upper_mark_eV": -10.8}, "Au 5d": {"electrons_per_atom": 10.0, "centre_eV": -2.51, "lower_mark_eV": -2.6, "upper_mark_eV": -2.4}, "O 2p": {"electrons_per_atom": 5.4, "centre_eV": -0.05, "lower_mark_eV": -0.1, "upper_mark_eV": 0.0}, "Cl 3p": {"electrons_per_atom": 5.8, "centre_eV": -3.44, "lower_mark_eV": -3.6, "upper_mark_eV": -3.3}}, "shares_within_0.3_eV_of_the_valence_band_top_percent": {"O 2p": 88, "the rest": 11}, "shares_within_0.3_eV_of_the_conduction_band_bottom_percent": {"O 2p": 3, "Cl 3p": 2, "the rest": 95}, "shares_of_the_highest_filled_state_percent": {"O 2p": 89, "the rest": 10}, "shares_of_the_lowest_empty_state_percent": {"O 2p": 4, "Cl 3p": 1, "the rest": 94}}, "structure": {"cell": {"a": 8.058, "b": 13.209, "c": 8.183, "beta": 108.73}, "sites": [["Rb", "4i", 0.2017, 0, 0.289], ["Rb", "8j", 0.211, 0.1495, 0.7034], ["Au", "4g", 0, 0.1883, 0], ["O", "2c", 0, 0, 0.5], ["Cl", "4h", 0, 0.3416, 0.5]], "relaxed_in": "r²SCAN+rVV10", "starting_structure": "a calculated one from the Alexandria database"}, "ground_state": {"method": "r²SCAN+rVV10", "program": "our DFT code", "energy_above_hull_meV_per_atom": 72, "magnetic_order": "none"}, "notes_on_the_results": {"notes": ["The highest energy at which Rb 4p holds most of the states is −10.71 eV, and the next band begins 7.05 eV above that.", "The rest of the states lies in shells that aren't named, such as most elements' outer s, or in no orbital, as between the atoms. At the conduction-band bottom it is so large that the named shells are a poor description. Most metals' empty p shells aren't projected on, so their neighbours' counts and shares take in part of that weight."]}, "run_times": {"this_property": ["Our DFT code, r²SCAN+rVV10 single point with density of states (11 atoms, 4×4×4 k-mesh, 567-point k-mesh for the density of states): 80 s on 16 vCPUs (Intel Xeon)."]}}